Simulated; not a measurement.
{"formula": "Cu2OCl2", "space_group": "Fddd", "property": "band gap", "method": {"name": "HSE06, without phonons or spin–orbit coupling", "program": "dft", "known_error": "In our tests on nine magnetic oxides of copper, HSE06's gap was always wider than the measured one, by 1.4 eV on average."}, "notes": ["Whether the gap is direct is judged in the zone of the magnetic cell, which is twice as large as the crystal's primitive cell and folds its bands.", "Excitations within a partly filled d shell can absorb light far below this gap.", "The remaining notes are on the crystal's structure and ground state.", "r²SCAN can choose the wrong magnetic order, or give one to a crystal that really has none."], "structure": {"origin_choice": 2, "cell": {"a": 7.67, "b": 9.472, "c": 9.712}, "sites": [["Cu", "16c", 0, 0, 0], ["O", "8a", 0.125, 0.125, 0.125], ["Cl", "16g", 0.125, 0.125, 0.4223]], "relaxed_in": "r²SCAN", "starting_structure": "a measured one from the Crystallography Open Database"}, "values": {"band_gap_eV": 3.14, "gap_type": "direct", "least_direct_gap_eV": 3.14, "sizes_of_the_largest_moments_within_atomic_spheres_μB": {"Cu": 0.68, "Cl": 0.12}}, "measured": ["Measured: ordered moment 0.66 μB (single crystal, for Cu, single-crystal neutron diffraction).", "Measured: ordered moment 0.64 μB (for Cu, powder neutron diffraction)."], "ground_state": {"method": "r²SCAN", "program": "dft", "energy_above_hull_meV_per_atom": 5, "band_gap_eV": 1.08, "magnetic_order": "antiferromagnetic"}, "run_times": {"this_property": ["HSE06 single point with band energies (20 atoms, 3×3×3 k-mesh, bands at 6 k-points, spin-polarised): 96 s on 16 vCPUs (AMD EPYC)."]}}